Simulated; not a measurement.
{"formula": "NaAsS2", "space_group": "P2_1/c", "property": "the gap in a hybrid that is tuned to an exact condition in this crystal", "method": {"name": "an optimally tuned hybrid, starting from the crystal as relaxed in r²SCAN", "program": "Our DFT code; Quantum ESPRESSO 7.5 and the patched development version 8.0dev_s227 for the tuning; Wannier90 4.0.3", "run_in": "an optimally tuned hybrid with spin–orbit coupling", "in_general": "It is a PBE-based variant of Wing et al.'s hybrid (arXiv:2012.03278). Exact exchange has a share 1/ε∞ at long range. At short range it is tuned until removing an electron from a valence Wannier function costs its level's depth. Elements beyond Ni bring spin–orbit coupling. On 16 simple solids' measured cells, ours missed measured gaps by 0.13 eV on average, 0.4 at worst, allowing for omitted zero-point motion. Quantum ESPRESSO gives the energies, Wannier90 the function, pydefect the images' term and our DFT code the bands. Our own scripts find the share and the function's level and spread, and take spin–orbit coupling and off-mesh edges from a simpler hybrid.", "caveats": ["With r²SCAN's permittivity in place of a hybrid's, this version's gaps lay 0.1 eV under the published method's on average in 16 solids, and 0.3 eV under at most."]}, "notes": ["The crystal as relaxed in r²SCAN was calculated, with no atom moved, in a hybrid based on PBE whose share of exact exchange changes smoothly with the distance between electrons, from one value to another, and is half-way at 1.3 Å. That distance, set by a range parameter of 0.2 per bohr, is held fixed. Quantum ESPRESSO and Wannier90 tuned the share, and our DFT code gave the bands.", "The share at short range was tuned on a Wannier function of the topmost isolated valence bands (6 per formula unit), the one whose mean level was highest in a first trial. Its centre is at S, and its spread is 2.04 Å²."], "values": {"band_gap_by_the_optimally_tuned_hybrid_in_eV": 2.62, "excess_of_the_least_direct_gap_over_the_band_gap_by_the_optimally_tuned_hybrid_in_eV": 0, "tuned_share_of_exact_exchange_at_short_range_in_%": 34.4, "spread_of_the_Wannier_function_that_it's_tuned_on_in_Å²": 2.04}, "structure": {"cell": {"a": 5.855, "b": 11.526, "c": 5.608, "beta": 90.65}, "sites": [["Na", "4e", -0.0013, 0.1248, 0.2631], ["As", "4e", 0.4423, 0.1444, 0.7499], ["S", "4e", 0.0725, 0.1258, 0.7644], ["S", "4e", 0.4942, 0.6606, 0.1605]], "relaxed_in": "r²SCAN", "starting_structure": "a measured one from the Crystallography Open Database"}, "notes_on_the_results": {"notes": ["At long range the share is 19.0%, the inverse of the electronic permittivity, which by perturbation theory in r²SCAN is 5.26, the mean of the principal values 4.52, 4.89 and 6.36.", "In exact theory, taking an electron out of the highest filled level costs just that level's depth. A solid's bands are too spread out to show whether a hybrid obeys this, so it is asked of the function. In a cell of 64 atoms, with 0.35 eV added for the hole's periodic images, taking the electron out cost 0.13 eV more than the depth at a share of 28%, and 0.01 eV more than the depth at a share of 34%. A straight line through those gives the tuned share, 34.4%. An error of a tenth in the images' term would move that by 1.7 points.", "Band gap in the tuned hybrid, with spin–orbit coupling: 2.62 eV, direct, at the zone-boundary point k = (0.5, 0, 0). Without the coupling the band gap is the same. The change that the coupling makes was found on a coarser k-mesh. Here k is in the reciprocal axes of the conventional cell."]}, "run_times": {"this_calculation": ["Our DFT code, r²SCAN DFPT permittivity and Born charges with their ground state (16 atoms, 48 k-points, further k-points of its own for the field's response): 90 s on 16 vCPUs (Intel Xeon).", "pydefect, image-charge correction: 2 s on 4 vCPUs (AMD EPYC).", "Our DFT code, PBE-based global hybrid single point with band energies, 2 runs (16 atoms, bands at 5 k-points): 82 s (8 k-points) and 89 s (24 k-points) on 16 vCPUs (AMD EPYC).", "Our DFT code, range-separated hybrid single point, 2 runs (16 atoms): 30 s (8 k-points) and 82 s (24 k-points) on 16 vCPUs (AMD EPYC).", "Our DFT code, r²SCAN+SOC single point with band energies (16 atoms, 16 k-points, with a search for the band edges over many further k-points): 14 s on 16 vCPUs (Intel Xeon).", "Our DFT code, PBE-based global hybrid+SOC single point (16 atoms, 8 k-points): 2.2 min on 16 vCPUs (AMD EPYC)."]}}